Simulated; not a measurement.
{"formula": "LaYC", "space_group": "C2/m", "property": "one free layer's structure and bands, and the energy to peel it off the crystal", "method": {"name": "r²SCAN+rVV10", "program": "dft", "known_error": "Layers with moments or a Hubbard U are all but untested against measurement, and in our tests of r²SCAN+rVV10 on others its exfoliation energies lay within the wide scatter of measurements for three crystals and 35% under the one measurement for a fourth, and of gapless layers only graphene has been compared, whose work function it put 0.3 eV too low."}, "notes": ["Energies are for each Å² that the layer has in the crystal.", "The layer's values leave out spin–orbit coupling.", "The free layer keeps the order of spins that it has within the crystal, and no other was tried.", "r²SCAN can give a metal moments that the real one lacks, so the layer's may be false, and so may the bands that it has with them.", "The layer was relaxed with about 14 Å of vacuum between its images, keeping its symmetry, and wasn't tested for distortions or unstable vibrations. Its cell is converged to about 0.3% by its stress, with any steps made between relaxations in fixed cells.", "The space group and the ground state are the bulk crystal's, as are the sizes of the errors in the later notes, though their warnings about the method hold for the layer too."], "caution": "Some of these results are doubtful; see the notes after them.", "values": {"exfoliation_energy_meV_per_Å2": 82.1, "exfoliation_energy_meV_per_atom": 325, "layer_band_gap_eV": 0.0, "layer_states_at_fermi_level_per_eV_per_atom": 0.73, "layer_work_function_eV": 3.79, "layer_magnetic_order": "ferromagnetic", "layer_net_moment_μB_per_formula_unit": 0.12, "layer_thickness_between_outermost_nuclei_Å": 3.02, "layer_strain_when_freed_percent": {"least": -2.6, "greatest": -1.5}, "layer_spacing_in_the_crystal_Å": 6.38, "shortest_contact_between_layers_Å": 4.09}, "structure": {"free_layer": {"layer_group_in_its_standard_setting": "p2_1/m11", "cell": {"a": 3.599, "b": 6.346, "gamma": 90.0}, "columns": ["element", "x", "y", "height_Å"], "atoms": [["La", 0.25, 0.9133, -1.508], ["La", 0.75, 0.0868, 1.508], ["Y", 0.75, 0.4137, -1.307], ["Y", 0.25, 0.5863, 1.307], ["C", 0.75, 0.744, -0.001], ["C", 0.25, 0.256, 0.001]], "relaxed_in": "r²SCAN+rVV10"}, "bulk_crystal": {"cell": {"a": 12.917, "b": 3.694, "c": 6.441, "beta": 99.01}, "sites": [["La", "4i", 0.1364, 0, 0.3762], ["Y", "4i", 0.3541, 0, 0.1121], ["C", "4i", 0.2464, 0, 0.7608]], "relaxed_in": "r²SCAN+rVV10", "starting_structure": "a calculated one from the Alexandria database"}}, "ground_state": {"method": "r²SCAN+rVV10", "program": "dft", "energy_above_hull_meV_per_atom": 39, "magnetic_order": "ferromagnetic", "kind_of_order_is_decided_in_this_method": false}, "notes_on_the_results": {"notes": ["The shortest contact between the crystal's layers is La–La, which may be partly a chemical bond, unlike those in the van der Waals crystals of our tests.", "The remaining notes are on the crystal's structure and ground state.", "The magnetic order is undecided, since a rougher run with opposed spins, which are slight within the atomic spheres, ended near or below parallel spins and wasn't followed up. DFT often gives a metal weak moments that the real one lacks, so this one's may not be real."]}, "run_times": {"this_property": ["r²SCAN+rVV10 single point, 13 runs (6 atoms, spin-polarised): from 10 s (135 k-points, cell with vacuum) to 4.0 min (1,485 k-points) on 16 vCPUs, summing to 18 min.", "r²SCAN+rVV10 relaxation in a fixed cell, 5 runs (6 atoms, 135 k-points, spin-polarised, cell with vacuum): from 16 s (4 steps) to 24 s (5 steps) on 16 vCPUs (AMD EPYC), summing to 98 s.", "r²SCAN+rVV10 single point with band energies (6 atoms, 144 k-points, bands at 168 k-points, spin-polarised, cell with vacuum): 20 s on 16 vCPUs (AMD EPYC).", "Together these used 5.4 vCPU-hours."]}}